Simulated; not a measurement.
{"material": "amorphous Al₅₁Hf₂₉Ti₂₀ oxide", "family": "amorphous high-κ oxides", "design": {"base": "Al", "second": "Hf", "second_percent": 29, "third": "Ti", "third_percent": 20, "fourth": null, "fourth_percent": 0, "nitrogen": 0}, "nominal_atomic_percent": {"Al": 18.58, "Hf": 10.56, "O": 63.57, "Ti": 7.29}, "method": "The learned potential PET-MAD-S 1.6 cooled 6 melts of about 97 atoms (starting temperature 3900 to 4400 K) at 86 to 97 K/ps, with its pressure corrected to DFT's, to 45% of their starting temperature, and then to 300 K in a few ps. r²SCAN+rVV10 then relaxed each glass's atoms and volume at 0 K. Springs kept the hot anions from pairing. So fast a quench leaves more disorder than a real glass has, and the composition may really crystallise or unmix. VASP then calculated the cells in r²SCAN+rVV10 at one k-point, without spin. A cell counts as relaxed if no force is over 0.15 eV/Å. A learned potential proposes how the ions follow a strain or a field, and directions in which it slides are pinned. That can leave one cell's modulus a fifth too high. The moduli are Voigt's averages, an upper bound. Neighbours are counted within 1.32 times the cation's usual distance to its three nearest anions, and their means are over the cations. The mean bond length averages each kind of bond's median. The formation energy is from the elements' crystals and molecules, whose runs had their own cutoff and k-meshes, with no correction. The electrons' responses are plain r²SCAN's. The spectrum is of independent electrons on a finer mesh, with the empty bands raised by HSE06's shift. Tauc's line is fitted where α is 30,000 to 200,000 per cm, and no gap is given where it ends well below the cells' lowest transitions. The index is at 633 nm, from ε∞ in a finite field, with that spectrum's dispersion.", "check_against_measurements": {"summary": "Against measurements on dense films and bulk glasses of oxides and oxynitrides, this method's mean error, and its root-mean-square error in a change, were: density 1% low and 5% (45 cases); Young's modulus 18% low and 21% (29 cases); index 1% high and 3% (34 cases); dielectric constant κ 3% low and 37% (76 cases); Tauc gap 13% low and 23% (31 cases, and 1 with no value). Over amorphous materials of all sorts, they were 1% high and 2% for 50 bond lengths, and 1% high and 13% for 53 coordination numbers. No formation energy or thermal conductivity was compared.", "properties": {"density": {"bar": "met", "least_change_taken_as_resolved": "12%"}, "Young's modulus": {"bar": "missed, with an error in a change of 21% (23% among films), against a bar of 11% and 64% for predicting no change", "least_change_taken_as_resolved": "26%"}, "refractive index": {"bar": "missed, with an error in a change of 4.1% among films, against a bar of 3.5% and 19% for predicting no change", "least_change_taken_as_resolved": "7%"}, "dielectric constant κ": {"bar": "missed, with an error in a change of 37% (45% among films), against a bar of 15% and 90% for predicting no change", "least_change_taken_as_resolved": "57%"}, "Tauc gap": {"bar": "missed, with an error in a change of 23%, against a bar of 9% and 39% for predicting no change", "least_change_taken_as_resolved": "26%"}, "mean bond length": {"bar": "missed, with an error in a change of 2.7% among films, against a bar of 2% and 22% for predicting no change", "least_change_taken_as_resolved": "4%"}, "mean coordination number": {"bar": "missed, with an error in a change of 13% (15% among films), against a bar of 10% and 69% for predicting no change", "least_change_taken_as_resolved": "17%"}}}, "density_g_per_cm3": {"mean": 5.483, "standard_error": 0.075, "cells": 6}, "youngs_modulus_gpa": {"mean": 141.267, "standard_error": 7.741, "cells": 6}, "refractive_index": {"mean": 1.961, "standard_error": 0.016, "cells": 4}, "static_dielectric_constant": {"mean": 14.105, "standard_error": 0.79, "cells": 4}, "tauc_gap_ev": {"mean": 4.414, "standard_error": 0.035, "cells": 4}, "mean_coordination": {"mean": 5.335, "standard_error": 0.095, "cells": 6}, "mean_bond_length_angstrom": {"mean": 1.941, "standard_error": 0.006, "cells": 6}, "formation_energy_ev_per_atom": {"mean": -3.391, "standard_error": 0.004, "cells": 6}, "reuss_lower_bound_on_youngs_modulus_gpa": 127.442, "neighbours": {"Al": {"O": {"number": 4.694, "median_distance_angstrom": 1.817}}, "Hf": {"O": {"number": 6.419, "median_distance_angstrom": 2.105}}, "O": {"Al": {"number": 1.37, "median_distance_angstrom": 1.817}, "Hf": {"number": 1.076, "median_distance_angstrom": 2.105}, "Ti": {"number": 0.611, "median_distance_angstrom": 1.933}}, "Ti": {"O": {"number": 5.381, "median_distance_angstrom": 1.933}}}, "spectrum": {"note": "Near and below the gap it includes the defect states that so fast a quench leaves.", "photon_energy_ev": [3.4, 3.9, 4.4, 4.9, 5.4, 5.9, 6.4, 6.9, 7.4], "epsilon_2": [0.0, 0.0, 0.016, 0.28, 0.895, 1.696, 1.963, 2.175, 2.665]}, "notes_on_the_results": {"remarks": ["HSE06's highest filled and lowest empty levels at Γ, which may be a defect's, lie 4.35, 4.27, 3.96, 4.51 eV apart in the cells. It puts the six levels on each side of the gap 1.29 eV further apart, on average, than r²SCAN does.", "Tauc's line is fitted to the cells' mean r²SCAN spectrum of independent electrons, raised by that much, where α is 30,000 to 200,000 cm⁻¹. α first reaches 10,000 cm⁻¹ at 4.70 eV and 100,000 cm⁻¹ at 5.40 eV.", "The cells' own indices are 1.986, 1.940, 1.988, 1.929, and those cells' mean density is 5.483 g/cm³."]}, "run_times": ["melt and quench on the learned potential PET-MAD-S 1.6 (with VASP's single points, to correct its pressure), 6 runs (96 to 99 atoms): 5,063 to 6,967 s each on 4 vCPUs (AMD EPYC).", "r²SCAN+rVV10 relaxation in VASP, 6 runs (96 to 99 atoms): 294 to 1,549 s each on 16 vCPUs (AMD EPYC, Intel Xeon).", "r²SCAN response to a field in VASP, 4 runs (96 to 99 atoms): 639 to 1,343 s each on 16 vCPUs (AMD EPYC, Intel Xeon).", "r²SCAN+rVV10 force constants in VASP, 4 runs (96 to 99 atoms): 699 to 1,108 s each on 16 vCPUs (AMD EPYC, Intel Xeon).", "r²SCAN+rVV10 elastic constants in VASP, 6 runs (96 to 99 atoms): 938 to 1,417 s each on 16 vCPUs (AMD EPYC, Intel Xeon).", "HSE06 levels in VASP, 4 runs (96 to 99 atoms): 144 to 185 s each on 16 vCPUs (AMD EPYC, Intel Xeon).", "r²SCAN optical spectrum in VASP, 4 runs (96 to 99 atoms): 514 to 1,039 s each on 16 vCPUs (AMD EPYC, Intel Xeon)."]}